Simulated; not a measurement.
{"formula": "TbOCl", "space_group": "P4/nmm", "property": "electric field gradients and quadrupole couplings", "method": {"name": "r²SCAN", "program": "our DFT code", "known_error": "In our tests on 74 crystals, 83 quadrupole couplings of various elements lay typically 10% from the measured ones, and within 25% four times in five, though small ones can be far off."}, "notes": ["The gradients are for atoms at rest. Vzz is the tensor's principal value of largest size. A coupling is the size of eQVzz/h, for the isotope's tabulated quadrupole moment Q (Stone, IAEA, INDC(NDS)-0833, 2021).", "Any hyperfine field from the 4f moments of Tb is left out.", "The remaining notes are on the crystal's structure and ground state.", "Tb is calculated as trivalent, with its 4f electrons held in the core, so their moment and levels are left out. Its PAW file is pslibrary's, regenerated with an added f projector that was set by agreement with VASP.", "Tb's filled 4f level can really lie above the anions' bands, and narrow the gap greatly.", "The gap in r²SCAN is usually too narrow, unless a real 4f level lies inside it."], "structure": {"origin_choice": 2, "cell": {"a": 3.903, "c": 6.687}, "sites": [["Tb", "2c", 0.25, 0.25, 0.1687], ["O", "2a", 0.75, 0.25, 0], ["Cl", "2c", 0.25, 0.25, 0.6293]], "relaxed_in": "r²SCAN", "starting_structure": "a calculated one from the Open Quantum Materials Database"}, "values": {"sites": {"Tb": {"Vzz_1e21_V_per_m2": null}, "O": {"Vzz_1e21_V_per_m2": 0.26, "asymmetry": 0.0, "isotope": "17O", "quadrupole_coupling_size_MHz": 0.163, "highest_NQR_line_MHz": 0.049}, "Cl": {"Vzz_1e21_V_per_m2": -0.54, "asymmetry": 0.0, "Vzz_axis": "along c (towards a neighbouring Tb)", "isotope": "35Cl", "quadrupole_coupling_size_MHz": 1.07, "highest_NQR_line_MHz": 0.537}}}, "ground_state": {"method": "r²SCAN", "program": "our DFT code", "energy_above_hull_meV_per_atom": 0, "magnetic_order_without_4f_moments": "none"}, "notes_on_the_results": {"notes": ["In 10²¹ V/m², Vzz comes out as +11.5 (asymmetry 0.00) at Tb. That isn't given as a value, since the 4f electrons are frozen as a round shell, which leaves out their own gradient.", "By Löwdin's projections, Cl's p orbital along the axis of Vzz holds 1.83 electrons, and the two across it 1.83 each on average. These counts move charge from anions to cations, so they compare only between sites with like neighbours, and to about 0.03 electron. In our tests an imbalance of under 0.2 electron followed the gradient poorly."]}, "run_times": {"this_property": ["Our DFT code, r²SCAN single point with electric field gradients (6 atoms, 384 k-points): 5 s on 4 vCPUs (AMD EPYC).", "Our DFT code, r²SCAN single point (6 atoms, 384 k-points): 6 s on 4 vCPUs (AMD EPYC).", "Together these used 44 vCPU-seconds."]}}